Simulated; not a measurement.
{"step": "SiH3N(C(CH3)(NCH3))(CH3)* → Me-amd* + SiH3*", "abbreviations": {"Me-amd": "N,N'-dimethylacetamidinate, C4H9N2"}, "face": "NiSi(111)", "about": "Part of a network of reactions for the thermal atomic layer deposition of NiSi on itself. The slab was cut from the crystal at rev-vdW-DF2's lattice (a = 5.156, b = 3.364, c = 5.600 Å), and is 8.2 Å thick, with its lowest 57% of atoms held and Ni and Si outermost. In rev-vdW-DF2 it had the lowest surface energy, by only 1 to 3%, of 39 endings of 9 low-index faces that aren't polar, each in its smallest cell, at chemical potentials midway between those of the film's equilibria with its two neighbouring solids. In rev-vdW-DF2's tests of this slab with Cl, CO and an adatom, a finer k-mesh than the energies' moved an energy of adsorption by up to 0.01 eV (0.8%), a wider cell (where the site was the same) by 0.009 eV (0.7%), and more held layers by 0.03 eV (2.3%), where the percentages are of those energies' mean size.", "method": "Plane-wave PAW DFT in our DFT code. rev-vdW-DF2 made the structures and vibrations, from starts that learned potentials proposed, and r²SCAN+rVV10, optB88-vdW and RPBE are single points on those structures. optB88-vdW is close kin to rev-vdW-DF2, so their agreement shows little, and RPBE has no dispersion, so it binds large fragments too weakly. A star marks what is adsorbed. Each fragment is alone in its cell on a clean face, where a film that grows is crowded and rough. Energies are electronic, with no zero-point energy unless they say so. The slab is Ni42Si48, with its lowest 51 atoms held, in a cell of 1.16 nm² by 25 Å, with a dipole correction. Its k-mesh is 2×2 shifted for structures and 3×3 shifted for energies, which are extrapolated from a Gaussian smearing of 0.2 eV. Each energy had a search for lower electronic states. rev-vdW-DF2's also tested for a magnet, and the other methods have spin only where it found one. Wavenumbers are with the slab held still, so by the reduced mass the stretch of a bond to one of its atoms is too low, by up to about half where that atom is much the lighter. Reactants and products are each at their lowest found, and apart, from runs that aren't among those timed here. For a metal complex that any cycle doses, a whole silane, H2, O2, O3 and N2O, that is only among the forms in which it lands from the gas. Free molecules and solids were relaxed in rev-vdW-DF2 too, in cells and meshes of their own, and each method has one cutoff for them and the slab. Atoms count as bonded within 1.22 times the sum of their covalent radii plus 0.1 Å, and hollows of different stacking aren't told apart.", "search": "The learned potential PET-MAD began 18 scans and 40 guesses with the bonds half made, and refined the lowest, which it also tried at 24 other places. Another learned potential climbed from 32 copies of the lowest tops. DFT tried 2 of the lowest paths, and a lower one may exist. Moves between sites and conformers are taken to be faster than the step. One calculator jumped between all these structures, which is the likely cause of any warning on its trajectory's energy.", "known_errors": ["Against 15 barriers of small molecules on Ru, Rh, Ir and NiAl, derived from measurements (three are those of functionals that match molecular beams, one of them RPBE), the mean absolute error was 0.41 eV (46% of the mean size) in rev-vdW-DF2, 0.50 (55%) in r²SCAN+rVV10, 0.35 (39%) in optB88-vdW and 0.16 (18%) in RPBE. On average rev-vdW-DF2 put the 7 from the gas 0.56 eV (77%) too low, the 5 splittings on the surface 0.29 eV (31%) too low and the 3 recombinations 0.28 eV (22%) too high. In rev-vdW-DF2, 29 differences between them of over 0.2 eV (0.87 on average) were 58% off, and 86% had the right sign. So rev-vdW-DF2 missed our pass mark (0.2 eV and 25%, with differences under 50% off and 85% right in sign). RPBE met it. Trends between faces are barely tested. No measured case had a halogen, a precursor or a large ligand, or was on Mo or a silicide.", "A random 162 steps were searched again on PET-MAD alone, about three times as hard and from another seed. In rev-vdW-DF2 its top was over 0.1 eV lower (about 14% of a typical barrier) in 24, and that much higher in 11. Only 10 of the lower ones were converged saddles that lead to the products, and those were at most 0.5 eV lower.", "As a test of the program alone, VASP made r²SCAN+rVV10 single points on the same structures for 1099 steps of smaller fragments without spin. Its barriers differed from our DFT code's by a mean 0.004 eV (0.6% of their mean size), and by at most 0.03."], "outcome": "The top is a saddle that was converged on DFT's forces, with a negative curvature along its mode. DFT relaxations from its two sides gave the structures before and after it. Those could stop at 0.05 eV/Å, so either may be a shelf and no true minimum.", "top_above_the_reactants_eV": {"rev-vdW-DF2": 0.7, "r²SCAN+rVV10": 0.8, "optB88-vdW": 0.65, "RPBE": 0.66, "range": "0.15 eV, 21% of their mean size (0.15 eV without RPBE)"}, "top_above_the_free_molecule_eV": {"rev-vdW-DF2": -1.67, "r²SCAN+rVV10": -1.93, "optB88-vdW": -1.64, "RPBE": 0.23, "range": "2.16 eV, 158% of their mean size (0.29 eV without RPBE)", "signs": "differ, but only by RPBE's"}, "reaction_energy_eV": {"rev-vdW-DF2": -0.4, "r²SCAN+rVV10": -0.41, "optB88-vdW": -0.51, "RPBE": -0.95, "range": "0.55 eV, 97% of their mean size (0.11 eV without RPBE)", "signs": "agree"}, "rates": {"about": "By transition-state theory, at kT/h over the highest in free energy of the top and the two sides, with no tunnelling, diffusion or count of equivalent paths. Where two fragments meet, a constant is per site, and is to be multiplied by both coverages. The adsorbate's atoms vibrate harmonically on a rigid slab, with imaginary modes and those under 50 cm⁻¹ raised to that, which understates the entropy of what is loosely bound.", "°C": [200, 300, 400], "forward": {"rev-vdW-DF2_zero_point_change_to_the_top_eV": -0.05, "rev-vdW-DF2_prefactor_over_the_top_at_300_°C_per_s": "1.1e+13", "log10_rate_constant_per_s": {"rev-vdW-DF2": [6.1, 7.3, 8.2], "r²SCAN+rVV10": [5.0, 6.4, 7.5], "optB88-vdW": [6.6, 7.7, 8.6], "RPBE": [6.4, 7.7, 8.5], "range": [1.6, 1.3, 1.1], "range_without_RPBE": [1.6, 1.3, 1.1]}}, "backward": {"rev-vdW-DF2_zero_point_change_to_the_top_eV": -0.04, "rev-vdW-DF2_prefactor_over_the_top_at_300_°C_per_s": "7.6e+10", "log10_rate_constant_per_s": {"rev-vdW-DF2": [-0.4, 1.6, 2.9], "r²SCAN+rVV10": [-1.6, 0.6, 2.1], "optB88-vdW": [-1.1, 1.0, 2.4], "RPBE": [-5.8, -3.0, -0.9], "range": [5.4, 4.6, 3.8], "range_without_RPBE": [1.2, 1.0, 0.8]}}, "from_the_gas": {"about": "Of an ideal gas that is trapped at every collision, and then either leaves or takes this step, on 15 sites a nm².", "collisions_per_site_and_s_at_10_Pa": [7500.0, 6800.0, 6300.0], "log10_chance_per_collision": {"rev-vdW-DF2": [0.0, 0.0, 0.0], "r²SCAN+rVV10": [0.0, 0.0, 0.0], "optB88-vdW": [0.0, 0.0, 0.0], "RPBE": [-10.9, -10.4, -10.0], "range": [10.9, 10.4, 10.0], "range_without_RPBE": [0.0, 0.0, 0.0]}}}, "in_rev-vdW-DF2": {"apart": {"SiH3N(C(CH3)(NCH3))(CH3)*": "N to 1 Si (×2); C to 1 Si; Si to 1 Ni and 1 Si; H to 1 Ni", "Me-amd*": "N to 1 Si (×2)", "SiH3*": "Si to 1 Si"}, "along_the_path": {"before": {"eV_against_the_top_on_the_structures_mesh": -0.67, "parting_N11–Si16_Å": 1.86, "bonded": "N to 1 Si (×2); C to 1 Si; Si to 1 Ni and 1 Si; H to 1 Ni"}, "top": {"eV_against_the_top_on_the_structures_mesh": 0.0, "parting_N11–Si16_Å": 2.19, "bonded": "N to 1 Si (×2); C to 1 Si; Si to 1 Ni and 1 Si"}, "after": {"eV_against_the_top_on_the_structures_mesh": -0.68, "parting_N11–Si16_Å": 3.91, "bonded": "N to 1 Si (×2); C to 1 Si; Si to 1 Ni and 1 Si"}}, "at_the_top": {"bonds_to_the_slab_Å": {"N5–Si(s)": [1.76], "C6–Si(s)": [2.04], "N11–Si(s)": [1.86], "Si16–Ni(s)": [2.47], "Si16–Si(s)": [2.88]}, "own_bonds_Å": {"C1–N5": 1.46, "N5–C6": 1.46, "C6–C7": 1.52, "C6–N11": 1.53, "N11–C12": 1.47, "N11–Si16": 2.19, "Si16–H17": 1.53, "Si16–H18": 1.5, "Si16–H19": 1.5}, "bader_charge_e": -1.6, "bader_charges_e": {"C1": 0.34, "N5": -1.39, "C6": 0.09, "C7": 0.02, "N11": -1.38, "C12": 0.3, "Si16": 2.21}, "work_function_eV": {"clean": 4.92, "with_it": 4.32}, "d_band_centre_of_the_bonded_atoms_when_clean_eV": -2.02, "largest_move_of_a_slab_atom_Å": 0.35, "wavenumbers_cm-1": "233i 79 119 134 155 173 197 204 254 262 293 295 323 340 368 377 384 450 482 560 621 663 718 831 862 916 994 1015 1026 1056 1076 1079 1083 1129 1157 1204 1353 1385 1400 1415 1416 1430 1434 1449 1454 1905 2088 2114 2887 2902 2942 2962 2977 2995 3005 3016 3030", "structure_Å": "C1 0.00 0.00 2.57; H2 -0.03 -0.47 3.57; H3 -0.68 0.88 2.56; H4 1.02 0.37 2.40; N5 -0.31 -0.96 1.52; C6 -1.55 -1.72 1.54; C7 -2.46 -1.33 2.70; H8 -3.43 -1.84 2.62; H9 -2.66 -0.25 2.66; H10 -2.01 -1.57 3.68; N11 -1.25 -3.22 1.49; C12 -2.15 -4.09 2.28; H13 -1.87 -5.13 2.09; H14 -2.03 -3.88 3.35; H15 -3.20 -3.95 1.99; Si16 0.81 -3.58 2.14; H17 2.34 -3.61 2.27; H18 0.45 -5.00 2.48; H19 0.47 -2.71 3.31; Si(s) 0.57 -0.92 0.00; Si(s) -2.53 -1.42 -0.22; Si(s) -0.81 -3.77 -0.23; Ni(s) 1.38 -3.18 -0.23"}}, "doubts": ["Some of these results are doubtful; see the notes after them."], "notes_on_the_results": {"doubts": ["On PET-MAD the molecule broke as it landed in 56 of 112 tries, so it probably also has a faster way to split than this one."]}, "run_times": ["a search for a fragment's poses with the learned potential PET-MAD (109 atoms): 1,574 s on 16 vCPUs (AMD EPYC).", "a search for a step's saddles with the learned potential PET-MAD (109 atoms): 4,264 s on 16 vCPUs (Intel Xeon).", "rev-vdW-DF2 search for a saddle and its ends in our DFT code, with the learned potential PET-MAD choosing the steps, 2 runs (109 atoms): 362 to 438 s each on 16 vCPUs (AMD EPYC).", "rev-vdW-DF2 relaxation of a slab in our DFT code (90 atoms): 40 s on 16 vCPUs (AMD EPYC).", "rev-vdW-DF2 single point on a slab in our DFT code, with a search for lower electronic states, 3 runs (90 to 109 atoms): 27 to 808 s each on 16 vCPUs (AMD EPYC, Intel Xeon).", "r²SCAN+rVV10 single point on a slab in our DFT code, with a search for lower electronic states, 2 runs (90 to 109 atoms): 126 to 157 s each on 16 vCPUs (AMD EPYC).", "optB88-vdW single point on a slab in our DFT code, with a search for lower electronic states, 2 runs (90 to 109 atoms): 44 to 54 s each on 16 vCPUs (AMD EPYC).", "RPBE single point on a slab in our DFT code, with a search for lower electronic states, 2 runs (90 to 109 atoms): 29 to 45 s each on 16 vCPUs (AMD EPYC).", "searches for saddles and their ends with a learned potential, and not DFT (109 atoms): 10 s on one shared H100.", "rev-vdW-DF2 force constants of an adsorbate by finite differences in our DFT code, 4 runs (109 atoms): 378 to 636 s each on 16 vCPUs (AMD EPYC, Intel Xeon)."]}